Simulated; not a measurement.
{"formula": "HfSiSe", "space_group": "P4/nmm", "property": "band gap", "method": {"name": "HSE06, without phonons or spin–orbit coupling, but for the values that name the coupling", "program": "dft", "known_error": "In our tests HSE06 closed several narrow gaps, of up to 0.3 eV, and an optical one of 0.75 eV. A zero can also be false where the real crystal has a lower symmetry."}, "notes": ["The calculation keeps the crystal's symmetry, so it could miss a gap that needs orbitals or charges to order, or atoms to pair."], "caution": "The crystal's structure or ground state is in some doubt; see the notes after the results.", "structure": {"origin_choice": 2, "cell": {"a": 3.529, "c": 9.289}, "sites": [["Hf", "2c", 0.25, 0.25, 0.2292], ["Si", "2a", 0.75, 0.25, 0], ["Se", "2c", 0.25, 0.25, 0.6478]], "relaxed_in": "r²SCAN", "starting_structure": "a measured one from the Crystallography Open Database"}, "values": {"band_gap_eV": 0.0, "band_gap_with_spin_orbit_eV": 0.0}, "ground_state": {"method": "r²SCAN", "program": "dft", "energy_above_hull_meV_per_atom": 0, "band_gap_eV": 0.0, "band_gap_with_spin_orbit_eV": 0.0, "magnetic_order": "none"}, "notes_on_the_results": {"notes": ["The valence and conduction bands overlap, by at least 0.62 eV.", "When HSE06 is made self-consistent with spin–orbit coupling, any gap is still under 0.05 eV.", "The remaining notes are on the crystal's structure and ground state.", "Its volume ends 5% larger and its cell's c ends 12% longer than in the measured structure from which it began, which is beyond the usual error."]}, "run_times": {"this_property": ["HSE06 single point with band energies (6 atoms, 128 k-points, bands at 7 k-points): 90 s on 16 vCPUs (AMD EPYC).", "HSE06+SOC single point with band energies (6 atoms, 128 k-points, bands at 2 k-points): 3.0 min on 16 vCPUs (AMD EPYC).", "Together these used 72 vCPU-minutes."]}}